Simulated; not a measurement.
{"formula": "Cs4CuAuAs2", "space_group": "C2/m", "property": "Bader charges", "method": {"name": "r²SCAN+rVV10, with Bader's analysis of the density", "program": "our DFT code", "known_error": "In our tests on over 100 crystals, our DFT code's and VASP's mean charges of an element differed by 0.01 e in the median, and by about 0.3 e at most, in perchlorates, where our DFT code's match a calculation with all the electrons."}, "notes": ["A Bader charge is not an oxidation state: in a salt it's usually smaller, and in an alloy it also counts how the atoms share the space.", "Our own script averages the atoms' charges, and gives any maximum of the density on a bond between two like atoms of a non-metal or metalloid to those atoms.", "The values leave out spin–orbit coupling."], "caution": "The crystal's structure or ground state is in some doubt; see the notes after the results.", "structure": {"cell": {"a": 7.751, "b": 11.065, "c": 6.418, "beta": 90.99}, "sites": [["Cs", "8j", 0.1533, 0.3305, 0.2522], ["Cu", "2a", 0, 0, 0], ["Au", "2c", 0, 0, 0.5], ["As", "4i", 0.2317, 0, 0.2338]], "relaxed_in": "r²SCAN+rVV10", "starting_structure": "a calculated one from the Open Quantum Materials Database"}, "values": {"mean_charges_e": {"Cs": 0.7, "Cu": -0.09, "Au": -0.59, "As": -1.05}, "mean_basin_volumes_Å3": {"Cs": 36.8, "Cu": 23.1, "Au": 32.2, "As": 36.2}}, "ground_state": {"method": "r²SCAN+rVV10", "program": "our DFT code", "energy_above_hull_meV_per_atom": 0, "magnetic_order": "none"}, "notes_on_the_results": {"notes": ["The remaining notes are on the crystal's structure and ground state.", "At its size, the gap in r²SCAN+rVV10 is typically 20 to 40% too narrow, by our tests, and can be under half the real one."]}, "run_times": {"this_property": ["Our DFT code, r²SCAN+rVV10 single point with Bader charges (8 atoms, 144 k-points): 52 s on 4 vCPUs (Intel Xeon)."]}}